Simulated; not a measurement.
{"formula": "HfBi4", "space_group": "P4/mcc", "property": "plasma frequency and Fermi velocity", "method": {"name": "r²SCAN+rVV10", "program": "The DFT code and BoltzTraP2 26.3.1", "known_error": "In our tests on 28 metals, its plasma frequencies missed the measured ones by 13% in the median and were mostly too high, most of all in the magnets Fe and FeSn, at 1.7 and 2.6 times the measured."}, "notes": ["BoltzTraP2 interpolated the bands from 448 irreducible k-points. The sums over the Fermi surface are at 300 K, without spin–orbit coupling. The plasma frequency is Drude's, unscreened. All electrons are taken to have one mean free path λ, which isn't calculated. Correlations that make electrons heavier are left out."], "values": {"plasma_frequency_eV": 3.89, "rms_fermi_velocity_1e5_m_per_s": 4.99, "resistivity_times_mean_free_path_1e-16_ohm_m2": 18.1, "lowest_plasma_frequency_eV": 3.43, "highest_plasma_frequency_eV": 4.68, "resistivity_times_mean_free_path_along_best_axis_1e-16_ohm_m2": 13.7, "resistivity_times_mean_free_path_along_worst_axis_1e-16_ohm_m2": 21.6}, "structure": {"cell": {"a": 7.185, "c": 5.87}, "sites": [["Hf", "2a", 0, 0, 0.25], ["Bi", "8m", 0.1606, 0.3395, 0]], "relaxed_in": "r²SCAN+rVV10", "starting_structure": "a calculated one, made by putting other elements into a structure from the Materials Project or the Crystallography Open Database and relaxing it with the learned potential PET-OMat"}, "ground_state": {"method": "r²SCAN+rVV10", "program": "dft", "energy_above_hull_meV_per_atom": 118, "magnetic_order": "none"}, "notes_on_the_results": {"notes": ["The plasma frequency is 3.43 eV in the ab plane and 4.68 along c, with a root mean square of 3.89. On their own k-mesh, these sums have 0.70 states per eV and atom at the Fermi level.", "The resistivity times λ is 21.6 × 10⁻¹⁶ Ω m² in the ab plane and 13.7 along c, with a harmonic mean of 18.1."]}, "run_times": {"this_property": ["r²SCAN+rVV10 single point with band energies, 7 runs (10 atoms, 144 k-points): from 9 s (bands at 36 k-points) to 31 s (bands at 448 k-points) on 16 vCPUs (AMD EPYC), summing to 2.3 min.", "BoltzTraP2, band interpolation and Boltzmann transport, 4 runs (10 atoms): from 4 s (7 bands, 36 irreducible k-points) to 5 s (8 bands, 448 irreducible k-points) on 4 vCPUs (Intel Xeon), summing to 17 s.", "Together these used 38 vCPU-minutes."]}}